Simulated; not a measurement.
{"formula": "Sr2SiO4", "space_group": "P2_1/c", "property": "point defect", "of": {"defect": "interstitial O"}, "method": {"name": "HSE06 supercell at one k-point, with the atoms relaxed from where r²SCAN left them after a search in PBEsol, and corrected for its size, with r²SCAN's changes of energy in a larger supercell of 252 atoms", "program": "VASP 6.6.1, with our DFT code for the band gap and the permittivities, and pydefect 0.10.1 for the correction", "known_error": "This sort of defect wasn't checked systematically, but donors' levels deeper than 0.1 eV were 0.3 eV from measured ones on average, and anion vacancies' 0.5 eV; those tests had no larger supercell and no relaxation in the hybrid."}, "notes": ["Charges from +2 to −2 were calculated, in a supercell of 112 atoms whose images lie 12.1 Å apart. There, at one mean-value k-point, away from Γ, VASP relaxed 62 defect structures with PBEsol, and then, with r²SCAN, the best at each charge that the defect held. A relaxation stops, often at its first step in the second functional, once it is predicted to gain under 4 meV more in the first or 8 meV in the second, and that gain is counted. One that runs out of steps may have up to 50 meV left. The size correction (after Kumagai and Oba) uses a static permittivity of 9.8 to 14.8 by axis.", "Only its likeliest places were calculated, so a lower one may have been missed.", "The remaining notes are on the crystal's structure and ground state.", "The gap in r²SCAN is typically 20 to 30% too narrow, by our tests."], "caution": "Some of these results are doubtful; see the notes after them.", "structure": {"cell": {"a": 5.672, "b": 7.089, "c": 11.007, "beta": 117.84}, "sites": [["Sr", "4e", 0.0296, 0.0004, 0.3026], ["Sr", "4e", 0.3135, 0.1579, 0.0767], ["Si", "4e", 0.3394, 0.7212, 0.0812], ["O", "4e", 0.155, 0.6773, 0.6411], ["O", "4e", 0.2428, 0.6817, 0.4291], ["O", "4e", 0.2908, 0.0042, 0.5699], ["O", "4e", 0.3459, 0.2307, 0.8222]], "relaxed_in": "r²SCAN", "starting_structure": "a calculated one from the Materials Project"}, "values": {"stable_charges": null, "transition_levels": null}, "ground_state": {"method": "r²SCAN", "program": "our DFT code", "energy_above_hull_meV_per_atom": 0, "magnetic_order": "none"}, "notes_on_the_results": {"notes": ["VASP then relaxed the perfect cell and five of the defect's structures in HSE06, on the same lattice. The perfect cell's atoms moved by up to 0.02 Å, which gained 0.04 eV, and the defect's structures were given the same moves beforehand. The valence-band top is the perfect cell's highest level, moved by r²SCAN's step from its k-point to the true top, and the gap of 6.3 eV is HSE06's by our DFT code.", "With r²SCAN, VASP also relaxed the states that are stable or nearly so in a larger supercell, of 252 atoms whose images lie 15.3 Å apart, and corrected them likewise. That changed their energies by −0.12 eV at +2, −0.05 eV at +1, −0.02 eV at 0, 0.00 eV at −1 and +0.05 eV at −2. HSE06 wasn't run in that cell, and its energies at those charges are given the same changes.", "Its levels in HSE06 aren't settled, since not every run finished soundly.", "Counting from the valence-band top, the study from r²SCAN's energies, in the same gap, has (+2/+1) at 0.27 eV; (+1/0) at 0.93 eV; (0/−1) at 2.82 eV; (−1/−2) at 2.94 eV. Not all of that study's levels are settled.", "These further numbers aren't settled. By HSE06's own states, at +1, 0, −1 and −2, (+1/0) lies 0.67 eV above the valence-band top, and (0/−2) lies 2.96 eV above the valence-band top."]}, "run_times": {"this_property": ["Our DFT code, r²SCAN single point (28 atoms, 24 k-points): 17 s on 4 vCPUs (AMD EPYC).", "Our DFT code, HSE06 single point with band energies (28 atoms, 18 k-points, bands at 6 k-points): 2.5 min on 16 vCPUs (AMD EPYC).", "Our DFT code, r²SCAN single point with band energies (28 atoms, 48 k-points, bands at 4 k-points): 12 s on 16 vCPUs (AMD EPYC).", "Our DFT code, r²SCAN DFPT Γ-point phonons, permittivity and Born charges with their ground state (28 atoms, 24 k-points, further k-points of its own for the field's response): 69 s on 16 vCPUs (AMD EPYC).", "pydefect, finite-size charge corrections, 52 runs: 2 to 4 s each on 4 vCPUs, summing to 2.0 min.", "Its runs, timed or not, include those on the perfect crystal, and the semilocal search for the defect's structures."]}}